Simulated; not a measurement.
{"formula": "CaMn2O4", "space_group": "Pbcm", "property": "effective masses", "method": {"name": "r²SCAN+U without spin–orbit coupling or phonons, as the bare bands' conductivity masses, averaged over each edge's carriers at 300 K", "program": "The DFT code and BoltzTraP2 26.3.1"}, "notes": ["A carrier's mass is the harmonic mean over directions.", "The distance to the next band is the least at one k-point, among the states within 0.1 eV of the edge.", "The moments are held in their order, which a real crystal may have lost at 300 K. Another order, even of nearly the same energy, can halve or double a heavy mass.", "These masses can depend strongly on the U, and with the same U two codes differed by a quarter in one of our tests. Real carriers in such a crystal may hop as small polarons, which are left out.", "The remaining notes are on the crystal's structure and ground state.", "In our tests on oxides, the gap in r²SCAN with a U missed measured ones by 0.5 eV on average, and was about as often too wide as too narrow.", "r²SCAN+U can choose the wrong magnetic order, or give one to a crystal that really has none."], "caution": "Some of these results are doubtful; see the notes after them.", "structure": {"cell": {"a": 3.162, "b": 9.994, "c": 9.696}, "sites": [["Ca", "4d", 0.1815, 0.1478, 0.25], ["Mn", "8e", 0.2984, 0.6126, 0.5684], ["O", "4c", 0.093, 0.25, 0], ["O", "4d", 0.3099, 0.8152, 0.25], ["O", "8e", 0.3015, 0.5275, 0.1079]], "relaxed_in": "r²SCAN+U (U = 1.7 eV on Mn)", "starting_structure": "a measured one from the Crystallography Open Database"}, "values": {"electron_mass_mₑ": 2.8, "electron_masses_by_direction_mₑ": {"along c": 1.7, "along b": 3.8, "along a": 4.3}, "electron_density_of_states_mass_mₑ": 2.6, "effective_density_of_conduction_states_at_300_K_per_cm3": 1e+20, "distance_to_the_next_conduction_band_of_its_spin_eV": 0.02, "hole_mass_mₑ": 3.3, "hole_masses_by_direction_mₑ": {"along a": 2.4, "along b": 2.6, "along c": 9.8}, "hole_density_of_states_mass_mₑ": 3.6, "effective_density_of_valence_states_at_300_K_per_cm3": 1.7e+20, "distance_to_the_next_valence_band_of_its_spin_eV": 0.0}, "ground_state": {"method": "r²SCAN+U", "program": "dft", "energy_above_hull_meV_per_atom": 0, "magnetic_order": "antiferromagnetic"}, "notes_on_the_results": {"notes": ["The magnetic cell is twice as large as the crystal's primitive cell. That folds the bands, so the next band can be the same one, brought from another wavevector."], "on_the_method": {"known_error": "We have no test on magnets or on bands as narrow as its holes', whose masses depend strongly on the functional and the U, and whose real carriers often hop as small polarons."}}, "run_times": {"this_property": ["r²SCAN+U single point with band energies, 7 runs (56 atoms, 72 k-points, spin-polarised): from 58 s (bands at 24 k-points) to 4.1 min (bands at 145 k-points) on 16 vCPUs (AMD EPYC), summing to 21 min.", "BoltzTraP2, band interpolation and Boltzmann transport (56 atoms, 32 bands, 249 irreducible k-points): 7 s on 4 vCPUs (AMD EPYC).", "Together these used 5.7 vCPU-hours."]}}